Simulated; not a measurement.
{"formula": "NbFeNiRh", "space_group": "Pmmm", "property": "magnetic ground state among collinear orders", "method": {"name": "r²SCAN", "program": "dft", "known_error": "On metals of V to Ni other than oxides and halides in our tests, it told rightly whether a magnet has a net moment or is an antiferromagnet in 82 of 96, made strong magnets' net moments 14% too large on average, and gave moments to 13 of 22 that have no magnetic order. Its competing phases and elements may have used any of our builds. Put on one zero, their energies agreed within 0.13 meV per atom in nine of ten, but about one magnetic run in fifty ended in another state."}, "notes": ["The moments are spins alone, and a site's is that within a sphere whose radius is about 0.4 of its atom's shortest bond.", "Moments that are too large can reverse the polarisation's sign, as they do in iron.", "r²SCAN puts the magnetic metals Cr, Fe and Co too low in energy beside many of their compounds, so one that has been made can seem unstable, most of all where that element is among its competing phases.", "In our tests r²SCAN made most magnetic metals' net moments too large, a few by over half. A weak moment can be several times too large, and even a large one may not be real."], "caution": "Some of these results are doubtful; see the notes after them.", "structure": {"cell": {"a": 3.753, "b": 3.757, "c": 3.765}, "sites": [["Nb", "1a", 0, 0, 0], ["Fe", "1f", 0.5, 0.5, 0], ["Ni", "1g", 0, 0.5, 0.5], ["Rh", "1d", 0.5, 0, 0.5]], "relaxed_in": "r²SCAN", "starting_structure": "a calculated one from the Alexandria database"}, "values": {"magnetic_order": "ferrimagnetic", "kind_of_order_is_decided_in_this_method": true, "net_moment_μB_per_formula_unit": 1.85, "magnetisation_T": 0.41, "site_moments_μB": {"Nb": -0.52, "Fe": 2.51, "Ni": 0.1, "Rh": 0.13}, "spin_polarisation_at_fermi_level_percent": -82, "list_of_orders": [{"order": "parallel spins on Fe with Nb opposed", "energy_meV_per_magnetic_atom": 0}, {"order": "spins opposed in none of the Fe–Fe pairs at 3.75 Å and half at 3.77 Å", "energy_meV_per_magnetic_atom": 63}, {"order": "spins opposed in none of the Fe–Fe pairs at 3.75 Å and all at 3.77 Å", "energy_meV_per_magnetic_atom": 122}, {"order": "spins opposed in half of the Fe–Fe pairs at 3.75 Å and none at 3.77 Å", "energy_meV_per_magnetic_atom": 185}, {"order": "spins opposed in all of the Fe–Fe pairs at 3.75 Å and none at 3.77 Å", "energy_meV_per_magnetic_atom": 202}]}, "ground_state": {"method": "r²SCAN", "program": "dft", "energy_above_hull_meV_per_atom": 42}, "notes_on_the_results": {"notes": ["By their coarse meshes of k-points, the list's energies can be several meV off.", "The polarisation is averaged over about 0.1 eV, and is negative since it favours the minority spin.", "This is the lowest state found from 11 collinear starts. The list's distances and energies, per Fe, are from rougher runs with fewer k-points, on the structure relaxed from parallel spins. With the two compared states relaxed and with the full k-points, the best other state of short period whose large spins aren't parallel (spins opposed in none of the pairs at 3.75 Å and all at 3.77 Å) lies 115 meV per Fe higher. An order that turns over less often, as with two layers up and two down, or unevenly, as with one spin in four, lies closer to parallel spins, at +63 meV per Fe in the rougher runs, but isn't counted as the best other state. The list leaves out further states, from +198 up."]}}